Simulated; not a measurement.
{"formula": "BaNd2MnS5", "space_group": "I4/mcm", "property": "band gap", "method": {"name": "HSE06, without phonons or spin–orbit coupling", "program": "our DFT code", "known_error": "In our tests on eight chalcogenides of divalent manganese, HSE06 missed the measured gap by 0.3 eV on average, and was about 1 eV too narrow in the one oxide."}, "notes": ["Real 4f levels can lie within the gap, and absorb light below it.", "Coordinates of k are in the reciprocal axes of the conventional cell.", "The remaining notes are on the crystal's structure and ground state.", "Nd is calculated as trivalent, with its 4f electrons held in the core, so their moment and levels are left out. Its PAW file is pslibrary's, regenerated with an added f projector that was set by agreement with VASP.", "r²SCAN can choose the wrong magnetic order, or give one to a crystal that really has none."], "structure": {"cell": {"a": 7.911, "c": 13.772}, "sites": [["Ba", "4a", 0, 0, 0.25], ["Nd", "8h", 0.1618, 0.6618, 0], ["Mn", "4b", 0, 0.5, 0.25], ["S", "4c", 0, 0, 0], ["S", "16l", 0.1509, 0.6509, 0.3668]], "relaxed_in": "r²SCAN", "starting_structure": "a measured one from the Crystallography Open Database"}, "values": {"band_gap_eV": 2.09, "gap_type": "direct", "valence_top_at": "zone-boundary point k = (0, 0, 1)", "conduction_bottom_at": "zone-boundary point k = (0, 0, 1)", "least_direct_gap_eV": 2.09}, "ground_state": {"method": "r²SCAN", "program": "our DFT code", "energy_above_hull_meV_per_atom": 8, "band_gap_eV": 1.41, "magnetic_order_without_4f_moments": "antiferromagnetic"}, "run_times": {"this_property": ["Our DFT code, HSE06 single point with band energies (18 atoms, 16 k-points, bands at 4 k-points, spin-polarised): 4.6 min on 16 vCPUs (AMD EPYC)."]}}